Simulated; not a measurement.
{"formula": "YCuSe2", "space_group": "C2/m", "property": "point defect", "of": {"defect": "Br on Se's site", "site": ["Se", "4i", 0.3805, 0, 0.7058]}, "method": {"name": "r²SCAN supercell at one k-point, searched from several starting structures in PBEsol, corrected for its size, and set against HSE06's band edges", "program": "VASP 6.6.1, with our DFT code for the band edges and the permittivity, and pydefect 0.10.1 for the correction"}, "notes": ["Charges from +1 to −1 were calculated, in a supercell of 48 atoms whose images lie 9.6 Å apart. There, at one mean-value k-point, away from Γ, VASP relaxed eleven defect structures with PBEsol, and then, with r²SCAN, the best at each charge that the defect held. A relaxation stops, often at its first step in the second functional, once it is predicted to gain under 4 meV more in the first or 8 meV in the second, and that gain is counted. One that runs out of steps may have up to 50 meV left. The size correction (after Kumagai and Oba) uses a static permittivity of 11.2 to 15.9 by axis. Of two sites it is on the one that is lowest at a charge of +1, by 0.07 eV in PBEsol. Its other charges were started only there, and on another site its levels may differ.", "Br₂ is taken as no richer than at 1000 K and 1 bar, and all else is at 0 K.", "Only the nearest neighbours are listed, so longer bonds may be left out.", "The remaining notes are on the crystal's structure and ground state.", "r²SCAN puts Cu's and Ag's filled d levels too high, so such a compound's gap is typically 0.6 to 1.1 eV too narrow, and can close."], "caution": "Some of these results are doubtful; see the notes after them.", "structure": {"cell": {"a": 14.556, "b": 4.07, "c": 7.088, "beta": 117.98}, "sites": [["Y", "4i", 0.2496, 0, 0.255], ["Cu", "4i", 0.0642, 0, 0.4056], ["Se", "4i", 0.1267, 0, 0.7954], ["Se", "4i", 0.3805, 0, 0.7058]], "relaxed_in": "r²SCAN", "starting_structure": "a guess, made by putting other elements into another crystal's structure, and relaxing or resizing it with learned potentials"}, "values": {"host_band_gap_eV": 1.97, "stable_charges": [1, 0], "transition_levels": [{"charges": "+1/0", "above_valence_band_eV": 1.91, "below_conduction_band_eV": 0.06, "kind": "shallow donor"}], "formation_energy_with_fermi_level_at_valence_band_top_eV": {"+1": 0.1, "0": 2.01}, "formation_energy_with_fermi_level_in_mid_gap_eV": 1.09, "growth_for_these_energies": {"favours_the_defect": "most", "chemical_potentials_from_elements_at_0_K_eV": {"Br": -1.31, "Se": -0.48}, "in_equilibrium_with": ["elemental Cu", "solid Cu₃Se₂ from the Materials Project", "solid Y₂Se₃ from the Materials Project", "solid YSeBr from Alexandria"]}}, "ground_state": {"method": "r²SCAN", "program": "our DFT code", "energy_above_hull_meV_per_atom": 3, "magnetic_order": "none"}, "notes_on_the_results": {"notes": ["Aligned by the mean electrostatic potential, HSE06's valence-band top lies 0.46 eV below r²SCAN's, and its conduction-band bottom 0.09 eV above r²SCAN's, whose gap is 1.42 eV with the supercell's settings. Unless it is said below, a deep level stays put while those edges move, so its depth changes by that edge's shift.", "The level (+1/0) is shallow: no deeper state of its electron was found by a search that began in PBEsol, and a hydrogen-like model with a calculated band mass of 0.93 free-electron masses binds it by roughly 0.063 eV.", "At a charge of +1, it has 3 Y at 2.96 Å and 2 Cu at 3.20 to 3.23 Å, where Se had 2 Cu at 2.45 Å and 3 Y at 2.85 to 2.88 Å, and 2 Cu atoms have moved 0.7 Å away from the defect's site.", "These energies put the crystal 3 meV per atom above its competing phases of other formulas, which is within the functional's error, so it is taken as level with them, which narrows the chemical potentials' range or fixes them.", "At a charge of −1 the extra electrons spread widely from each of the search's usual starting structures that settled in PBEsol, whose conduction band lies too low. So four distorted starting structures were relaxed again at a k-point where that band lies 0.23 eV higher. The lowest structure that kept those electrons localised gave no such state back at the usual k-point, with its atoms held. A DX centre isn't ruled out."], "on_the_method": {"known_error": "Twenty donors' levels were 0.15 eV from measured ones on average, but the seven deeper than 0.1 eV were 0.4 off and the worst 1.4; formation energies were 0.5 eV off for Schottky and Frenkel pairs, nearly all in halides, and a like calculation of neutral oxygen vacancies was 0.8 eV off."}}, "run_times": {"this_property": ["Our DFT code, r²SCAN single point (8 atoms, 48 k-points): 8 s on 4 vCPUs (Intel Xeon).", "Our DFT code, HSE06 single point with band energies (8 atoms, 108 k-points, bands at 2 k-points): 66 s on 16 vCPUs (AMD EPYC).", "Our DFT code, r²SCAN single point with band energies (8 atoms, 108 k-points, bands at 4 k-points): 11 s on 4 vCPUs (Intel Xeon).", "Our DFT code, r²SCAN DFPT Γ-point phonons, permittivity and Born charges with their ground state (8 atoms, 135 k-points, further k-points of its own for the field's response): 59 s on 16 vCPUs (AMD EPYC).", "pydefect, finite-size charge corrections, 11 runs: 2 s each on 4 vCPUs, summing to 22 s.", "Its runs, timed or not, include those on the perfect crystal, and any on an element, but not those behind its hull of competing phases."]}}